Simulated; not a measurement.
{"formula": "Pd3CuZn4", "space_group": "P4/mmm", "property": "plasma frequency and Fermi velocity", "method": {"name": "r²SCAN", "program": "The DFT code and BoltzTraP2 26.3.1", "known_error": "In our tests on 28 metals, its plasma frequencies missed the measured ones by 13% in the median and were mostly too high, most of all in the magnets Fe and FeSn, at 1.7 and 2.6 times the measured."}, "notes": ["BoltzTraP2 interpolated the bands from 1156 irreducible k-points. The sums over the Fermi surface are at 300 K, without spin–orbit coupling. The plasma frequency is Drude's, unscreened. All electrons are taken to have one mean free path λ, which isn't calculated. Correlations that make electrons heavier are left out."], "structure": {"cell": {"a": 2.931, "c": 12.631}, "sites": [["Pd", "1a", 0, 0, 0], ["Pd", "2g", 0, 0, 0.2563], ["Cu", "1b", 0, 0, 0.5], ["Zn", "2h", 0.5, 0.5, 0.1289], ["Zn", "2h", 0.5, 0.5, 0.3851]], "relaxed_in": "r²SCAN", "starting_structure": "a calculated one from the Alexandria database"}, "values": {"plasma_frequency_eV": 6.89, "rms_fermi_velocity_1e5_m_per_s": 9.87, "resistivity_times_mean_free_path_1e-16_ohm_m2": 10.9, "lowest_plasma_frequency_eV": 6.67, "highest_plasma_frequency_eV": 7.31, "resistivity_times_mean_free_path_along_best_axis_1e-16_ohm_m2": 10.3, "resistivity_times_mean_free_path_along_worst_axis_1e-16_ohm_m2": 11.3}, "ground_state": {"method": "r²SCAN", "program": "dft", "energy_above_hull_meV_per_atom": 12, "magnetic_order": "none"}, "notes_on_the_results": {"notes": ["The plasma frequency is 6.67 eV in the ab plane and 7.31 along c, with a root mean square of 6.89. On their own k-mesh, these sums have 0.25 states per eV and atom at the Fermi level.", "The resistivity times λ is 11.3 × 10⁻¹⁶ Ω m² in the ab plane and 10.3 along c, with a harmonic mean of 10.9."]}, "run_times": {"this_property": ["r²SCAN single point with band energies, 2 runs (8 atoms, 392 k-points): 13 s (bands at 84 k-points) and 24 s (bands at 198 k-points) on 4 vCPUs (AMD EPYC).", "r²SCAN single point with band energies, 5 runs (8 atoms, 392 k-points): from 11 s (bands at 320 k-points) to 18 s (bands at 1,156 k-points) on 16 vCPUs (AMD EPYC), summing to 69 s.", "BoltzTraP2, band interpolation and Boltzmann transport, 4 runs (8 atoms): from 11 s (7 bands, 432 irreducible k-points) to 23 s (8 bands, 1,156 irreducible k-points) on 4 vCPUs (AMD EPYC), summing to 68 s.", "Together these used 25 vCPU-minutes."]}}